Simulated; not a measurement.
{"formula": "Na2CuAuF8", "space_group": "P-1", "property": "relaxed structure and formation energy", "method": {"name": "r²SCAN", "program": "dft", "known_error": "On oxides and halides in our tests, it missed measured formation enthalpies by 0.07 eV per atom and volumes by 1% on average. Its competing phases and elements may have used any of our builds. Put on one zero, their energies agreed within 0.13 meV per atom in nine of ten, but about one magnetic run in fifty ended in another state."}, "notes": ["DFT took every step of the relaxation. No distortion of lower symmetry was looked for, except any that an order of spins or orbitals brings, so the crystal may be unstable against one.", "The values with spin–orbit coupling rest on a further run, with no atom moved. All the others leave it out.", "The hull is built from a list of measured and predicted phases of these elements, in the same method. Most of those were relaxed by a learned potential and then loosely by DFT, which in a few left the potential's cell as it was.", "In our tests the cohesive energies of 22 transition metals missed by 0.4 eV per atom on average, and a compound carries its elements' errors in proportion.", "A label such as F1 counts that element's sites, in the structure's order.", "The formation energy is relative to bcc Na, fcc Cu, fcc Au and F₂ molecules.", "Our list of phases has no other structure of this formula, so none was compared.", "r²SCAN puts Cu's and Ag's filled d levels too high, so such a compound's gap is typically 1 to 2 eV too narrow, and can close.", "With spin–orbit coupling a gap in r²SCAN is usually too narrow, so it needn't be nearer the real one than the gap without."], "structure": {"cell": {"a": 4.635, "b": 4.932, "c": 7.355, "alpha": 82.26, "beta": 85.93, "gamma": 84.13}, "sites": [["Na", "2i", 0.4784, 0.5182, 0.2359], ["Cu", "1a", 0, 0, 0], ["Au", "1b", 0, 0, 0.5], ["F", "2i", 0.1267, 0.2402, 0.8216], ["F", "2i", 0.1742, 0.1759, 0.2737], ["F", "2i", 0.3145, 0.7733, 0.972], ["F", "2i", 0.3067, 0.7045, 0.5011]], "relaxed_in": "r²SCAN", "before_relaxation": {"source": "a calculated one from the Alexandria database", "space_group": "P-1", "cell": {"a": 4.786, "b": 5.03, "c": 7.504, "alpha": 82.39, "beta": 84.82, "gamma": 83.75}, "sites": [["Na", "2i", 0.4915, 0.5062, 0.2393], ["Cu", "1a", 0, 0, 0], ["Au", "1b", 0, 0, 0.5], ["F", "2i", 0.1481, 0.218, 0.8171], ["F", "2i", 0.1622, 0.1908, 0.2744], ["F", "2i", 0.3036, 0.759, 0.9849], ["F", "2i", 0.3169, 0.7162, 0.4954]]}}, "values": {"formation_energy_eV_per_atom": -1.999, "energy_above_hull_meV_per_atom": 35, "cohesive_energy_eV_per_atom": 3.37, "band_gap_eV": 1.5, "gap_is_direct": false, "least_direct_gap_eV": 1.56, "density_g_per_cm3": 4.6, "volume_Å3_per_atom": 13.79, "magnetic_order": "none", "formation_energy_with_spin_orbit_eV_per_atom": -2.009, "band_gap_with_spin_orbit_eV": 1.34, "least_direct_gap_with_spin_orbit_eV": 1.38, "dimensions_of_bonding": 3, "is_polar": false, "nearest_neighbours_Å": {"Cu–F": 1.76, "Au–F": 1.93, "Na–F": 2.27}, "neighbours": {"Na": "7 F (6 at 2.27 to 2.33 and 1 at 2.97 Å) [2 more F at 3.44 to 3.50 Å]", "Cu": "6 F (4 at 1.76 and 2 at 2.51 Å) [CuF₄ square]", "Au": "4 F at 1.93 Å [AuF₄ square]", "F1": "1 Cu at 1.76 Å and 2 Na at 2.27 and 2.97 Å", "F2": "1 Au at 1.93 Å, 1 Na at 2.28 Å and 1 Cu at 2.51 Å", "F3": "1 Cu at 1.76 Å and 2 Na at 2.30 and 2.33 Å", "F4": "1 Au at 1.93 Å and 2 Na at 2.32 and 2.33 Å"}, "shortest_distances_of_other_pairs_Å": {"Na–Cu": 3.45, "Na–Na": 3.49, "Cu–Au": 3.68, "Na–Au": 3.73}, "lowest_mixture_of_other_formulas": [{"formula": "NaAuF4", "space_group": "I4/mcm", "share_of_atoms": 0.5, "formation_energy_eV_per_atom": -1.915, "structure_is_from": "the Materials Project"}, {"formula": "NaCuF4", "space_group": "Cmc2_1", "share_of_atoms": 0.5, "formation_energy_eV_per_atom": -2.153, "structure_is_from": "our own calculations"}], "energy_above_that_mixture_meV_per_atom": 35}, "notes_on_the_results": {"notes": ["Through its 7 F, Na shares edges with 2 Na and 1 Cu, and corners with 2 Na, 3 Cu and 3 Au. Through its 6 F, Cu shares edges with 2 Na, and corners with 6 Na and 2 Au. Through its 4 F, Au shares corners with 6 Na and 2 Cu.", "No moments survive from a start with parallel spins.", "The band gap is indirect, from the zone-boundary point k = (0.5, 0, 0) to a point near k = (0.38, 0.39, −0.39). The least direct gap lies at Γ. Here k is in the reciprocal axes of the conventional cell."]}, "run_times": {"relaxation_and_ground_state": ["The learned potential PET-MAD, first guess at the structure, which DFT may not use (12 atoms): 29 s on 4 vCPUs (AMD EPYC).", "r²SCAN single point, 3 runs (12 atoms): from 10 s (36 k-points) to 23 s (60 k-points, spin-polarised) on 4 vCPUs (Intel Xeon), summing to 51 s.", "r²SCAN single point, 2 runs (12 atoms, 240 k-points): 5 to 11 s each on 16 vCPUs.", "r²SCAN relaxation, 3 runs (12 atoms): from 6 s (36 k-points, 6 steps) to 8 s (64 k-points, 7 steps) on 16 vCPUs, summing to 22 s.", "r²SCAN single point with band energies (12 atoms, 60 k-points, bands at 216 k-points): 4 s on 16 vCPUs (AMD EPYC).", "r²SCAN single point with band energies (12 atoms, 60 k-points, bands at 75 k-points): 23 s on 4 vCPUs (Intel Xeon).", "r²SCAN+SOC single point with band energies, 2 runs (12 atoms, 36 k-points): 11 s (bands at 13 k-points) and 12 s (with a search for the band edges over many further k-points) on 16 vCPUs (Intel Xeon).", "Together these used 24 vCPU-minutes."]}}